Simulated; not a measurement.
{"formula": "SnTa2O6", "space_group": "C2/c", "property": "pair of antisites", "of": {"defect": "Sn and Ta on each other's sites", "charge": 0}, "method": {"name": "r²SCAN supercell, relaxed in a fixed cell", "program": "dft", "known_error": "It wasn't checked against measurement; in seven tests a larger cell changed it by up to 0.34 eV, and may change it by more where the two atoms aren't neighbours or leave their sites."}, "notes": ["Two nearby atoms of unlike elements, from among Sn and Ta, were exchanged in a supercell of 72 atoms that repeats every 10.4 Å, and all atoms were relaxed in the fixed cell.", "Only the neutral defect was calculated, though in a crystal with a gap a charged one may cost less.", "The values leave out spin–orbit coupling.", "The remaining notes are on the crystal's structure and ground state.", "The gap in r²SCAN is typically 20 to 30% too narrow, by our tests."], "values": {"energy_to_exchange_two_nearby_atoms_eV": 4.73}, "structure": {"cell": {"a": 17.264, "b": 4.87, "c": 5.556, "beta": 91.38}, "sites": [["Sn", "4e", 0, 0.2289, 0.25], ["Ta", "8f", 0.1699, 0.2434, 0.6635], ["O", "8f", 0.073, 0.08, 0.5945], ["O", "8f", 0.1442, 0.4594, 0.9279], ["O", "8f", 0.2188, 0.062, 0.3515]], "relaxed_in": "r²SCAN", "starting_structure": "a calculated one from the Materials Project"}, "ground_state": {"method": "r²SCAN", "program": "dft", "energy_above_hull_meV_per_atom": 0, "magnetic_order": "none"}, "notes_on_the_results": {"notes": ["The cheapest pair is Sn–Ta (3.68 Å), whose exchange takes 4.73 eV.", "The mean distance to the atoms that were nearest to each site goes from 2.27 to 1.97 Å with Ta on Sn's site and from 1.94 to 2.04 Å with Sn on Ta's site. The only distance that shortens by 0.4 Å or more, to under 3.6 Å, is O–Ta, from 2.38 to 1.97 Å. One Ta atom moves by 0.7 Å.", "The crystal's gap in r²SCAN is 2.45 eV, and the swap leaves 2.0 electrons in it, about 2.0 eV above the valence band.", "A learned potential (PET-OMat) gave DFT its first guesses, and found no other low minimum by pushing the atoms around this pair, leaving aside any in which it goes back. Also relaxed: Sn–Ta (3.77 Å), 0.14 eV higher; Sn–Ta (3.94 Å), 0.32 eV higher.", "The remaining notes are on the crystal's structure and ground state.", "The crystal's relaxation began in space group Cc with 18 atoms in the primitive cell, and ended within 0.03 Å of the higher symmetry of space group C2/c."]}, "run_times": {"this_property": ["The learned potential PET-OMat, relaxations of a supercell with an antisite pair (72 atoms, 3 defect positions): 53 s on 16 vCPUs (Intel Xeon).", "r²SCAN relaxation in a fixed cell, 8 runs (72 atoms, 8 k-points): from 2.3 min (4 steps) to 8.0 min (spin-polarised, 2 steps) on 16 vCPUs, summing to 41 min.", "r²SCAN single point, 5 runs (72 atoms): from 64 s (3×3×3 k-mesh) to 1.9 min (8 k-points, spin-polarised) on 16 vCPUs, summing to 7.5 min.", "r²SCAN single point, 2 runs (18 atoms): 9 s (32 k-points) and 21 s (108 k-points) on 4 vCPUs (AMD EPYC).", "Together these used 13 vCPU-hours.", "Its runs, timed or not, include those on the perfect crystal."]}}